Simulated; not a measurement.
{"formula": "Au2HfAl", "space_group": "Fm-3m", "property": "relaxed structure and ground state", "method": {"name": "r²SCAN", "program": "dft", "spin_orbit_shift_from": {"band gap": "r²SCAN+SOC", "formation energy": "r²SCAN+SOC"}, "in_general": "The crystal is relaxed with density functional theory in a plane-wave PAW code, using r²SCAN, a meta-GGA functional, with spin. DFT starts from a learned potential's guess (PET-MAD or PET-OMat) where that lies near the starting structure, and from the starting structure too where the guess goes far. A few collinear magnetic orders are tried wherever a moment survives, and the relaxation keeps the starting symmetry unless such an order lowers it. All this is at 0 K, for perfectly ordered crystals, without zero-point energy, spin–orbit coupling, a Hubbard U or long-range dispersion forces.", "caveats": ["In tests, the formation energies of hafnium's oxides and nitrides differed by up to 0.07 eV per atom between programs that used the same functional."]}, "values": {"volume_Å3_per_atom": 17.75, "density_g_per_cm3": 14.02, "formation_energy_eV_per_atom": -0.524, "cohesive_energy_eV_per_atom": 4.72, "band_gap_eV": 0.0, "formation_energy_with_spin_orbit_eV_per_atom": -0.551, "band_gap_with_spin_orbit_eV": 0.0, "magnetic_order": "none"}, "structure": {"cell": {"a": 6.573}, "sites": [["Au", "8c", 0.25, 0.25, 0.25], ["Hf", "4a", 0, 0, 0], ["Al", "4b", 0.5, 0.5, 0.5]], "relaxed_in": "r²SCAN", "starting_structure": "a calculated one from the Materials Project", "before_relaxation": {"space_group": "Fm-3m", "cell": {"a": 6.624}, "sites": [["Au", "8c", 0.25, 0.25, 0.25], ["Hf", "4a", 0, 0, 0], ["Al", "4b", 0.5, 0.5, 0.5]]}}, "notes_on_the_results": {"notes": ["Relaxed Au₂HfAl: space group Fm-3m, 4 atoms in the primitive cell, 17.75 Å³ per atom, 14.02 g/cm³", "Neighbours: Au has 4 Al at 2.85 Å, 4 Hf at 2.85 Å and 6 Au at 3.29 Å. Hf has 8 Au at 2.85 Å and 6 Al at 3.29 Å. Al has 8 Au at 2.85 Å and 6 Hf at 3.29 Å.", "Formation energy: −0.524 eV per atom, from fcc Au (space group Fm-3m), hcp Hf (space group P6_3/mmc) and fcc Al (space group Fm-3m).", "Magnetism: no moments. No lower state came from starting with parallel spins.", "Band gap (r²SCAN): none, so it is a metal. The density of states at the Fermi level, averaged over about 0.1 eV, is 0.26 per eV per atom.", "In r²SCAN it is a metal with spin–orbit coupling and without it. The coupling raises the density of states at the Fermi level by 0.01 per eV per atom, to 0.27.", "In r²SCAN the coupling lowers the formation energy by 0.027 eV per atom, to −0.551."]}, "run_times": {"this_calculation": ["r²SCAN single point, 4 runs (4 atoms): from 5 s (432 k-points, spin-polarised, light settings) to 6 s (432 k-points, light settings) on 4 vCPUs (AMD EPYC), summing to 23 s.", "r²SCAN relaxation, 2 runs (4 atoms, 4 steps): 7 s (8×8×8 k-mesh) and 17 s (14×14×14 k-mesh) on 4 vCPUs (AMD EPYC).", "r²SCAN single point with band energies (4 atoms, 9×9×9 k-mesh, bands at 108 k-points): 7 s on 4 vCPUs (AMD EPYC).", "r²SCAN single point with density of states (4 atoms, 2,000 k-points): 6 s on 4 vCPUs (AMD EPYC).", "r²SCAN+SOC single point with density of states (4 atoms, 2,000 k-points): 8 s on 16 vCPUs (AMD EPYC).", "Together these used 6.1 vCPU-minutes."]}}